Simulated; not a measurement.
{"formula": "Y3Ru2Ga4", "space_group": "C2/m", "property": "orbital make-up of the electronic states", "method": {"name": "r²SCAN, with Löwdin's projections of the states", "program": "our DFT code", "known_error": "In our tests on 61 crystals, our DFT code and VASP agreed within 0.05 eV on a centre and 1 point on a share nine times in ten, but another choice of orbitals often changes a share by 10 to 60% of itself, and typically moves a centre by 0.1 eV, or by 0.3 for an early metal's d and 0.7 for a metal's p."}, "notes": ["Our DFT code projects the states on free atoms' orbitals, made orthogonal by Löwdin's method, and our own script averages over energy, so counts and shares are approximate.", "A shell's centre is the mean energy of the middle 80% of its filled states, over all its element's atoms, and its marks are the means around their 10% and 90% points. Its count includes its share of the bonds, so a formally empty shell has one too.", "Energies are from the Fermi level, and states are counted down to −12 eV, or −17 for Y 4d, Ga 4s and Ga 4p. A shell may have gaps between its marks, so its centre is a mean and needn't be a level. Weight in a distant band can pull a mark far out, and the centre too.", "Densities of states are of both spins, and are converged to about 5%, except beside narrow peaks and in dips. Those at the Fermi level are averaged over about 0.1 eV, so beside a steep edge they take in its tail.", "The rest of the states lies in shells that aren't named, such as most elements' outer s, or in no orbital, as between the atoms. Most metals' empty p shells aren't projected on, so their neighbours' counts and shares take in part of that weight.", "The d shell of Y is wide enough to take in part of the neighbours' states, so its weight in the filled states and at the Fermi level can be too high."], "structure": {"cell": {"a": 10.37, "b": 4.308, "c": 8.303, "beta": 105.07}, "sites": [["Y", "2a", 0, 0, 0], ["Y", "4i", 0.3817, 0, 0.6224], ["Ru", "4i", 0.2903, 0, 0.2399], ["Ga", "4i", 0.097, 0, 0.65], ["Ga", "4i", 0.296, 0, 0.9389]], "relaxed_in": "r²SCAN", "starting_structure": "a calculated one from the Alexandria database"}, "values": {"filled_shells": {"Y 4d": {"electrons_per_atom": 2.0, "centre_eV": -1.94, "lower_mark_eV": -5.9, "upper_mark_eV": -0.3}, "Ru 4d": {"electrons_per_atom": 7.4, "centre_eV": -1.92, "lower_mark_eV": -3.8, "upper_mark_eV": -0.8}, "Ga 4s": {"electrons_per_atom": 1.1, "centre_eV": -6.66, "lower_mark_eV": -9.0, "upper_mark_eV": -2.8}, "Ga 4p": {"electrons_per_atom": 2.2, "centre_eV": -2.7, "lower_mark_eV": -6.6, "upper_mark_eV": -0.5}}, "states_at_the_fermi_level_per_eV_per_atom": 0.44, "mean_states_per_eV_per_atom_in_ranges_from_the_fermi_level": {"−1.5 to 0 eV": 0.82, "−0.3 to 0 eV": 0.71, "0 to 0.3 eV": 0.48, "0 to 1.5 eV": 0.57}, "shares_at_the_fermi_level_percent": {"Y 4d": 36, "Ga 4p": 29, "Ru 4d": 25, "Ga 4s": 2, "the rest": 7}, "states_at_the_fermi_level_per_eV_per_atom_of_its_element": {"Y 4d": 0.48, "Ru 4d": 0.49, "Ga 4s": 0.024, "Ga 4p": 0.29}}, "ground_state": {"method": "r²SCAN", "program": "our DFT code", "energy_above_hull_meV_per_atom": 55, "magnetic_order": "none"}, "notes_on_the_results": {"notes": ["Within 1.5 eV of the Fermi level the density of states, per eV and atom and averaged over about 0.1 eV, is highest (1.61) at −1.45 eV. It stays above half of that from −2.23 to −1.18 eV, which reaches beyond those 1.5 eV. Within 1.5 eV of the Fermi level it is lowest (0.40) at +0.05 eV.", "The remaining notes are on the crystal's structure and ground state.", "Another structure of this formula, one from Alexandria in space group C2/m too but with its atoms arranged differently, lies 33 meV per atom below the crystal."]}, "run_times": {"this_property": ["Our DFT code, r²SCAN single point with density of states (9 atoms, 405 k-points, 2,312-point k-mesh for the density of states): 40 s on 16 vCPUs (AMD EPYC)."]}}